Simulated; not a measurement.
{"fragment": "CH3CCH3", "formula": "C3H6", "face": "NiSi₂(111)", "about": "Part of a network of reactions for the thermal atomic layer deposition of NiSi2 on itself. The slab was cut from the crystal at rev-vdW-DF2's lattice (a = 5.437 Å), and is 10.9 Å thick, with its lowest 50% of atoms held and Si outermost. In rev-vdW-DF2 it had the lowest surface energy of 18 endings of 9 low-index faces that aren't polar, each in its smallest cell, at chemical potentials midway between those of the film's equilibria with its two neighbouring solids. In rev-vdW-DF2's tests of this slab with Cl, CO and an adatom, a finer k-mesh than the energies' moved an energy of adsorption by up to 0.02 eV (2.5%), a wider cell (where the site was the same) by 0.009 eV (1.1%), and more held layers by 0.01 eV (1.2%), where the percentages are of those energies' mean size.", "method": "Plane-wave PAW DFT. rev-vdW-DF2 made the structures and vibrations, from starts that learned potentials proposed, and r²SCAN+rVV10, optB88-vdW and RPBE are single points on those structures. optB88-vdW is close kin to rev-vdW-DF2, so their agreement shows little, and RPBE has no dispersion, so it binds large fragments too weakly. A star marks what is adsorbed. Each fragment is alone in its cell on a clean face, where a film that grows is crowded and rough. Energies are electronic, with no zero-point energy unless they say so. The slab is Ni36Si72, with its lowest 54 atoms held, in a cell of 1.15 nm² by 27.5 Å, with a dipole correction. Its k-mesh is 2×2 shifted for structures and 3×3 shifted for energies, which are extrapolated from a Gaussian smearing of 0.2 eV. Each energy had a search for lower electronic states. rev-vdW-DF2's also tested for a magnet, and the other methods have spin only where it found one. Free molecules and solids were relaxed in rev-vdW-DF2 too, in cells and meshes of their own, and each method has one cutoff for them and the slab. Atoms count as bonded within 1.22 times the sum of their covalent radii plus 0.1 Å, and hollows of different stacking aren't told apart. Wavenumbers are with the slab held still, so by the reduced mass the stretch of a bond to one of its atoms is too low, by up to about half where that atom is much the lighter.", "search": "The learned potential PET-MAD relaxed 112 starts, which were made by docking it at random sites. It then tried 64 changes to the lowest. Another learned potential relaxed 144 more starts. DFT relaxed 2 of the proposed structures.", "known_errors": ["Against 9 binding energies of H, O and small molecules on Ru, Rh and Ir, derived from measurements, the mean absolute error was 0.33 eV (29% of the mean size) in rev-vdW-DF2, 0.49 (43%) in r²SCAN+rVV10, 0.33 (29%) in optB88-vdW and 0.29 (25%) in RPBE. In rev-vdW-DF2, all of them were too strong. RPBE's error is mostly that of NH₃ and two alkanes, which it binds too weakly or not at all. In rev-vdW-DF2, 7 differences between them of over 0.2 eV (0.61 on average) were 25% off, and 100% had the right sign. So rev-vdW-DF2 missed our pass mark (0.2 eV and 25%, with differences under 50% off and 85% right in sign). Trends between faces are barely tested. No measured case had a halogen, a precursor or a large ligand, or was on Mo or a compound.", "A random 75 early fragments were searched again, about three times as hard and from another seed. In rev-vdW-DF2 that found a state over 0.1 eV lower (3% of a mean formation energy) in 6 of them, by at most 0.8 eV. The larger ones among them had had about 50 to 65 starts on PET-MAD, where later ones have 112."], "formation_energy_eV": {"reaction": "3 CH4(g) → CH3CCH3* + 3 H2(g)", "rev-vdW-DF2": 2.34, "r²SCAN+rVV10": 2.59, "optB88-vdW": 2.31, "RPBE": 3.39, "range": "1.08 eV, 41% of their mean size (0.28 eV without RPBE)", "signs": "agree"}, "in_rev-vdW-DF2": {"bonded": "C to 1 Ni and 1 Si", "bonds_to_the_slab_Å": {"C5–Si(s)": [1.83], "C5–Ni(s)": [2.32]}, "own_bonds_Å": {"C1–H2": 1.1, "C1–H3": 1.1, "C1–H4": 1.11, "C1–C5": 1.51, "C5–C6": 1.51, "C6–H7": 1.1, "C6–H8": 1.1, "C6–H9": 1.11}, "bader_charge_e": -0.78, "bader_charges_e": {"C1": 0.02, "H2": 0.0, "H3": -0.01, "H4": 0.01, "C5": -0.83, "C6": 0.02, "H7": 0.0, "H8": -0.01, "H9": 0.01}, "work_function_eV": {"clean": 4.74, "with_it": 4.45}, "d_band_centre_of_the_bonded_atoms_when_clean_eV": -2.67, "largest_move_of_a_slab_atom_Å": 0.19, "wavenumbers_cm-1": "110 114 166 235 239 269 276 366 515 901 920 950 1003 1126 1157 1338 1356 1394 1411 1416 1432 2889 2892 2943 2943 2985 2988", "structure_Å": "C1 0.00 0.00 2.33; H2 0.03 -0.99 2.81; H3 0.94 0.14 1.77; H4 -0.01 0.75 3.14; C5 -1.24 0.17 1.48; C6 -2.49 0.00 2.32; H7 -2.52 -0.98 2.81; H8 -3.43 0.14 1.77; H9 -2.48 0.76 3.13; Ni(s) -1.24 -0.98 -0.53; Si(s) -1.24 1.33 0.07"}, "run_times": ["a search for a fragment's poses with the learned potential PET-MAD (117 atoms): 637 s on 16 vCPUs (Intel Xeon).", "relaxations with a learned potential, and not DFT (117 atoms): 17 s on one shared H100.", "rev-vdW-DF2 relaxation of a slab, 3 runs (108 to 117 atoms): 33 to 164 s each on 16 vCPUs (AMD EPYC).", "rev-vdW-DF2 single point on a slab, with a search for lower electronic states, 3 runs (108 to 117 atoms): 26 to 305 s each on 16 vCPUs (AMD EPYC).", "r²SCAN+rVV10 single point on a slab, with a search for lower electronic states, 2 runs (108 to 117 atoms): 128 to 453 s each on 16 vCPUs (AMD EPYC, Intel Xeon).", "optB88-vdW single point on a slab, with a search for lower electronic states, 2 runs (108 to 117 atoms): 47 to 92 s each on 16 vCPUs (AMD EPYC, Intel Xeon).", "RPBE single point on a slab, with a search for lower electronic states, 2 runs (108 to 117 atoms): 45 to 68 s each on 16 vCPUs (AMD EPYC, Intel Xeon).", "rev-vdW-DF2 force constants of an adsorbate by finite differences in the DFT code, 2 runs (117 atoms): 432 to 657 s each on 16 vCPUs (AMD EPYC, Intel Xeon)."]}